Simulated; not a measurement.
{"formula": "Cu2O", "space_group": "Pn-3m", "property": "point defect", "of": {"defect": "Mg on Cu's site"}, "method": {"name": "r²SCAN supercell at one k-point, searched from several starting structures in PBEsol, corrected for its size, and set against HSE06's band edges, with the energies of the states that are stable or nearly so from a larger supercell of 120 atoms", "program": "VASP 6.6.1, with our DFT code for the band edges and the permittivity, and pydefect 0.10.1 for the correction", "known_error": "Twenty donors' levels were 0.15 eV from measured ones on average, but the seven deeper than 0.1 eV were 0.4 off and the worst 1.4; formation energies were 0.5 eV off for Schottky and Frenkel pairs, nearly all in halides, and a like calculation of neutral oxygen vacancies was 0.8 eV off; those tests had no larger supercell."}, "notes": ["Charges from +1 to −1 were calculated, in a supercell of 54 atoms whose images lie 9.5 Å apart. There, at one mean-value k-point, away from Γ, VASP relaxed seven defect structures with PBEsol, and then, with r²SCAN, the best at each charge that the defect held. A relaxation stops, often at its first step in the second functional, once it is predicted to gain under 4 meV more in the first or 8 meV in the second, and that gain is counted. One that runs out of steps may have up to 50 meV left. The size correction (after Kumagai and Oba) uses a static permittivity of 9.2.", "O₂ is taken as no richer than at 1000 K and 1 bar, and all else is at 0 K.", "A DX centre isn't ruled out, since the search has missed that deep state of charge −1 in other such donors. Only the nearest neighbours are listed, so longer bonds may be left out.", "The remaining notes are on the crystal's structure and ground state.", "r²SCAN binds monovalent Cu in oxides too weakly against divalent Cu and the metal, by about 0.1 eV for each Cu atom in our test against measurement. So it makes Cu₂O unstable against CuO and Cu, though the real one is stable.", "r²SCAN puts Cu's and Ag's filled d levels too high, so such a compound's gap is typically 0.8 to 1.5 eV too narrow, and can close."], "caution": "Some of these results are doubtful; see the notes after them.", "values": {"host_band_gap_eV": 2.03, "stable_charges": [1, 0], "transition_levels": [{"charges": "+1/0", "above_valence_band_eV": 1.88, "below_conduction_band_eV": 0.15, "kind": "shallow donor"}], "formation_energy_with_fermi_level_at_valence_band_top_eV": {"+1": 1.56, "0": 3.44}, "formation_energy_with_fermi_level_in_mid_gap_eV": 2.58, "growth_for_these_energies": {"favours_the_defect": "most", "chemical_potentials_from_elements_at_0_K_eV": {"Mg": -4.4, "Cu": 0.0}, "in_equilibrium_with": ["the phases into which the crystal would decompose, in its place", "elemental Cu", "solid MgO from the Materials Project"]}}, "structure": {"origin_choice": 2, "cell": {"a": 4.246}, "sites": [["Cu", "4b", 0, 0, 0], ["O", "2a", 0.25, 0.25, 0.25]], "relaxed_in": "r²SCAN", "starting_structure": "a measured one from the Crystallography Open Database"}, "ground_state": {"method": "r²SCAN", "program": "our DFT code", "energy_above_hull_meV_per_atom": 27, "magnetic_order": "none"}, "notes_on_the_results": {"notes": ["Aligned by the mean electrostatic potential, HSE06's valence-band top lies 0.85 eV below r²SCAN's, and its conduction-band bottom 0.39 eV above r²SCAN's, whose gap is 0.79 eV with the supercell's settings. Unless it is said below, a deep level stays put while those edges move, so its depth changes by that edge's shift.", "With r²SCAN, VASP also relaxed the states that are stable or nearly so in a larger supercell, of 120 atoms whose images lie 12.7 Å apart, and corrected them likewise. That changed their energies by +0.01 eV at +1 and −0.06 eV at 0. The results include those changes, while the structures and any other state's energy are the first cell's. Counting from the valence-band top, the first cell alone gave (+1/0) shallow, about 0.15 eV from the conduction-band bottom by a hydrogen-like model.", "The level (+1/0) is shallow: no deeper state of its electron was found by a search that began in PBEsol, and a hydrogen-like model with a calculated band mass of 0.92 free-electron masses binds it by roughly 0.15 eV.", "At a charge of +1, it has 2 O at 1.90 Å, where Cu had 2 O at 1.84 Å.", "These energies put the crystal 27 meV per atom above its competing phases of other formulas, which is within the functional's error, so it is taken as level with them, which narrows the chemical potentials' range or fixes them.", "With the Fermi level at the valence-band top, the formation energy is 6.01 eV at a charge of −1. By these runs that charge is never stable, and in a larger cell the defect may not keep it."]}, "run_times": {"this_property": ["Our DFT code, r²SCAN single point (6 atoms, 108 k-points): 4 s on 4 vCPUs (AMD EPYC).", "Our DFT code, HSE06 single point (6 atoms, 256 k-points): 11 s on 16 vCPUs (AMD EPYC).", "Our DFT code, r²SCAN single point with band energies (6 atoms, 256 k-points, bands at 4 k-points): 6 s on 4 vCPUs (AMD EPYC).", "Our DFT code, r²SCAN DFPT Γ-point phonons, permittivity and Born charges with their ground state (6 atoms, 500 k-points, 500-point k-mesh for the density and further k-points of its own for the field's response): 13 s on 16 vCPUs (AMD EPYC).", "pydefect, finite-size charge corrections, 8 runs: 2 s each on 4 vCPUs (Intel Xeon), summing to 16 s.", "Its runs, timed or not, include those on the perfect crystal, and any on an element, but not those behind its hull of competing phases."]}}